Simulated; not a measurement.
{"formula": "Ba3Pa2PuAs6", "space_group": "C2/m", "property": "relaxed structure and formation energy", "method": {"name": "r²SCAN+rVV10", "program": "dft", "known_error": "On compounds of Pa to Cm in our tests, with or without rVV10, it missed over 50 measured formation enthalpies by 0.07 to 0.08 eV per atom and 147 volumes by 2.2% on average."}, "notes": ["A learned potential took the relaxation's first steps, and DFT finished it. No distortion of lower symmetry was looked for, except any that an order of spins or orbitals brings, so the crystal may be unstable against one.", "The values with spin–orbit coupling rest on a further run, with no atom moved and the spins started along c. All the others leave it out. With Pa to Cm we haven't tested the coupling's effect on the formation energy against measurement, and it can differ much between functionals and between programs.", "The hull is built from a list of measured and predicted phases of these elements, in the same method. Most of those were relaxed by a learned potential and then loosely by DFT, which in a few left the potential's cell as it was.", "In our tests the cohesive energies of Th to Cm missed by up to 1 eV per atom.", "The density takes Pu's mass number as 244.", "The states at the Fermi level are averaged over about 0.1 eV.", "A label such as Ba1 counts that element's sites, in the structure's order.", "Our list of phases has no other structure of this formula, so none was compared.", "Few compounds of Pa have been made, so a missing competing phase is likelier than usual.", "A partly filled 5f shell has several states in r²SCAN, and a calculation can end in one that is up to 0.1 eV per atom above the lowest, with another gap and another ranking of the magnetic orders. In our tests, r²SCAN's volumes for metals with moments on plutonium ran from 6% too small to 10% too large.", "The moments on plutonium are the spins alone, without the orbital moment, which opposes the spin and is usually as large or larger. The real moments on plutonium, and their order, may be quite different, and in many such metals they vanish. With five 5f electrons plutonium's real moment is about 1 μB at most, and with six it is zero, so a larger spin here doesn't mean a larger real moment.", "Protactinium and plutonium have no stable isotopes, so this crystal is radioactive.", "DFT can miss strong correlation in the 5f bands of protactinium and plutonium, so the real states at the Fermi level may be quite different.", "r²SCAN+rVV10 can give a metal moments that are too large, or that the real one lacks, and can choose the wrong order."], "caution": "Some of these results are doubtful; see the notes after them.", "values": {"formation_energy_eV_per_atom": -1.37, "energy_above_hull_meV_per_atom": 3, "cohesive_energy_eV_per_atom": 4.91, "band_gap_eV": 0.0, "states_at_fermi_level_per_eV_per_atom": 0.65, "unenhanced_sommerfeld_coefficient_mJ_per_K2_per_mol_of_atoms": 1.54, "density_g_per_cm3": 7.25, "volume_Å3_per_atom": 29.92, "magnetic_order": "ferromagnetic", "kind_of_order_is_decided_in_this_method": false, "net_moment_μB_per_formula_unit": 5.61, "formation_energy_with_spin_orbit_eV_per_atom": -1.383, "band_gap_with_spin_orbit_eV": 0.0, "states_at_fermi_level_with_spin_orbit_per_eV_per_atom": 0.78, "dimensions_of_bonding": 3, "is_polar": false, "nearest_neighbours_Å": {"Pa–As": 2.88, "Pu–As": 2.99, "Ba–As": 3.25}, "neighbours": {"Ba1": "6 As (2 at 3.25 and 4 at 3.35 Å) [BaAs₆ octahedron, angles 80 to 100°]", "Ba2": "6 As (2 at 3.27, 2 at 3.33 and 2 at 3.35 Å) [BaAs₆ octahedron, angles 80 to 101°]", "Pa": "6 As (4 at 2.88 and 2 at 2.89 Å) [PaAs₆ octahedron, angles 83 to 95°]", "Pu": "6 As (2 at 2.99 and 4 at 3.00 Å) [PuAs₆ octahedron, angles 84 to 96°]", "As1": "2 Pa at 2.88 Å, 1 Pu at 2.99 Å and 3 Ba (1 at 3.25 and 2 at 3.33 Å)", "As2": "2 Pa at 2.88 and 2.89 Å, 1 Pu at 3.00 Å and 3 Ba (1 at 3.27 and 2 at 3.35 Å)"}, "lowest_mixture_of_other_formulas": [{"formula": "Ba2PaAs3", "space_group": "C2/m", "share_of_atoms": 0.75, "formation_energy_eV_per_atom": -1.376, "structure_is_from": "Alexandria"}, {"formula": "PaPu2As3", "space_group": "Immm", "share_of_atoms": 0.25, "formation_energy_eV_per_atom": -1.362, "structure_is_from": "Alexandria"}], "energy_above_that_mixture_meV_per_atom": 3}, "structure": {"cell": {"a": 7.471, "b": 12.942, "c": 7.833, "beta": 108.54}, "sites": [["Ba", "2a", 0, 0, 0], ["Ba", "4g", 0, 0.3363, 0], ["Pa", "4h", 0, 0.1671, 0.5], ["Pu", "2d", 0, 0.5, 0.5], ["As", "4i", 0.2227, 0, 0.7042], ["As", "8j", 0.241, 0.3276, 0.7057]], "relaxed_in": "r²SCAN+rVV10", "before_relaxation": {"source": "a calculated one from the Alexandria database", "space_group": "C2/m", "cell": {"a": 7.524, "b": 13.029, "c": 7.872, "beta": 108.55}, "sites": [["Ba", "2a", 0, 0, 0], ["Ba", "4g", 0, 0.336, 0], ["Pa", "4h", 0, 0.1671, 0.5], ["Pu", "2d", 0, 0.5, 0.5], ["As", "4i", 0.2233, 0, 0.7015], ["As", "8j", 0.2397, 0.3281, 0.7031]]}}, "notes_on_the_results": {"notes": ["Through its 6 As, each Ba shares edges with 6 Ba, 4 Pa and 2 Pu, and corners with 4 Pa and 2 Pu. Through its 6 As, Pa shares edges with 6 Ba, 3 Pa and 3 Pu, and corners with 6 Ba. Through its 6 As, Pu shares edges with 6 Ba and 6 Pa, and corners with 6 Ba.", "The formation energy is relative to bcc Ba, tetragonal Pa, distorted δ-Pu (not its usual form, antiferromagnetic in r²SCAN+rVV10, unlike the real metal) and grey As.", "The magnetic order is undecided, since the lowest states are too close to rank with confidence."]}, "run_times": {"relaxation_and_ground_state": ["The learned potential PET-OMat, first guess at the structure, which DFT may not use (12 atoms): 7 s on 4 vCPUs (AMD EPYC).", "r²SCAN+rVV10 single point (12 atoms, 3×3×3 k-mesh, spin-polarised): 3.9 min on 4 vCPUs (Intel Xeon).", "r²SCAN+rVV10 single point, 13 runs (spin-polarised): from 61 s (12 atoms, 96 k-points, light settings) to 14 min (48 atoms, 24 k-points, light settings) on 16 vCPUs (Intel Xeon), summing to 55 min.", "r²SCAN+rVV10 single point, 2 runs (spin-polarised): 9.3 min (24 atoms, 160 k-points) and 96 min (48 atoms, 80 k-points) on 32 vCPUs.", "r²SCAN+rVV10 relaxation (12 atoms, 5×5×5 k-mesh, spin-polarised, 4 steps): 3.3 min on 16 vCPUs (AMD EPYC).", "r²SCAN+rVV10 single point, with its SCF unconverged (48 atoms, 80 k-points, spin-polarised): 40 min on 32 vCPUs (Intel Xeon).", "r²SCAN+rVV10 single point with band energies, 3 runs (12 atoms, 320 k-points, spin-polarised): from 5.8 min (bands at 17 k-points) to 11 min (bands at 80 k-points) on 16 vCPUs (Intel Xeon), summing to 26 min.", "r²SCAN+rVV10 single point with density of states (12 atoms, 4×4×4 k-mesh, 8×8×8 k-mesh for the density of states, spin-polarised): 2.2 min on 16 vCPUs (Intel Xeon).", "r²SCAN+rVV10+SOC single point with density of states (12 atoms, 4×4×4 k-mesh, 8×8×8 k-mesh for the density of states): 14 min on 16 vCPUs (Intel Xeon).", "Together these used 105 vCPU-hours."]}}